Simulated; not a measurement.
{"formula": "C15H16N2O4", "space_group": "P-1", "property": "effective masses", "method": {"name": "r²SCAN+rVV10 without spin–orbit coupling or phonons, as the bare bands' conductivity masses, averaged over each edge's carriers at 300 K", "program": "The DFT code and BoltzTraP2 26.3.1"}, "notes": ["A carrier's mass is the harmonic mean over directions.", "The distance to the next band is the least at one k-point, among the states within 0.1 eV of the edge.", "Values are capped at 50 mₑ. A heavier mass is only rough, and the interpolation's noise can make it far too light.", "Coordinates of k are in the reciprocal axes of the conventional cell.", "The remaining notes are on the crystal's structure and ground state.", "In a crystal of molecules, the gap in r²SCAN+rVV10 was typically 35 to 45% narrower than by G₀W₀ in our tests."], "caution": "Some of these results are doubtful; see the notes after them.", "structure": {"cell": {"a": 5.237, "b": 10.982, "c": 11.508, "alpha": 79.2, "beta": 81.87, "gamma": 80.09}, "sites": [["C", "2i", 0.023, 0.4695, 0.1792], ["C", "2i", 0.0564, 0.4183, 0.307], ["C", "2i", 0.0804, 0.7162, 0.5147], ["C", "2i", 0.0906, 0.0736, 0.1869], ["C", "2i", 0.1093, 0.6644, 0.6321], ["C", "2i", 0.1051, 0.011, 0.303], ["C", "2i", 0.2455, 0.4471, 0.3669], ["C", "2i", 0.2346, 0.2284, 0.011], ["C", "2i", 0.2615, 0.3903, 0.4844], ["C", "2i", 0.2564, 0.1609, 0.136], ["C", "2i", 0.2872, 0.0343, 0.37], ["C", "2i", 0.3762, 0.2292, 0.794], ["C", "2i", 0.424, 0.1635, 0.9188], ["C", "2i", 0.4406, 0.1827, 0.2034], ["C", "2i", 0.4557, 0.1197, 0.3194], ["H", "2i", 0.0282, 0.0551, 0.6591], ["H", "2i", 0.0519, 0.9444, 0.8652], ["H", "2i", 0.0359, 0.2337, 0.9901], ["H", "2i", 0.127, 0.2607, 0.677], ["H", "2i", 0.2084, 0.7793, 0.463], ["H", "2i", 0.2099, 0.5422, 0.0225], ["H", "2i", 0.217, 0.812, 0.1363], ["H", "2i", 0.2563, 0.6878, 0.6778], ["H", "2i", 0.2792, 0.3237, 0.0013], ["H", "2i", 0.2962, 0.9874, 0.4614], ["H", "2i", 0.3744, 0.5142, 0.3252], ["H", "2i", 0.3963, 0.5127, 0.1426], ["H", "2i", 0.405, 0.4081, 0.536], ["H", "2i", 0.3849, 0.0667, 0.9264], ["H", "2i", 0.4001, 0.8628, 0.6293], ["H", "2i", 0.4275, 0.7505, 0.8358], ["O", "2i", 0.1437, 0.2231, 0.7668], ["O", "2i", 0.184, 0.5356, 0.8598], ["O", "2i", 0.318, 0.836, 0.0603], ["O", "2i", 0.4587, 0.7182, 0.2733], ["N", "2i", 0.1026, 0.3104, 0.5425], ["N", "2i", 0.223, 0.5167, 0.1117]], "relaxed_in": "r²SCAN+rVV10", "starting_structure": "a measured one from the Crystallography Open Database"}, "values": {"electron_mass_mₑ": 3.9, "electron_masses_by_direction_mₑ": {"at 3° from a": 1.6, "at 10° from the normal to the ab plane": 7.0, "normal to the ac plane": "over 50"}, "electron_density_of_states_mass_mₑ": 4.2, "effective_density_of_conduction_states_at_300_K_per_cm3": 2.2e+20, "conduction_bottom_at": "zone-boundary point k = (0.5, 0, 0.5)", "distance_to_the_next_conduction_band_eV": 0.03, "hole_mass_mₑ": 6.0, "hole_masses_by_direction_mₑ": {"along a": 2.1, "at 9° from c": 37, "at 2° from the normal to the ac plane": "over 50"}, "hole_density_of_states_mass_mₑ": 6.3, "effective_density_of_valence_states_at_300_K_per_cm3": 4e+20, "valence_top_at": "zone-boundary point k = (0.5, 0.5, 0)", "distance_to_the_next_valence_band_eV": 0.06}, "ground_state": {"method": "r²SCAN+rVV10", "program": "dft", "energy_above_hull_meV_per_atom": 169, "magnetic_order": "none"}, "notes_on_the_results": {"notes": ["Electrons, whose edge lies at the zone-boundary point k = (0.5, 0, 0.5): 1.61 mₑ at 3° from a, 7.02 at 10° from the normal to the ab plane and 120 normal to the ac plane, with a harmonic mean of 3.89. Their density-of-states mass, with all bands and valleys, is 4.22 mₑ. At the edge's own wavevector, the next band lies 0.15 eV higher. Among the states within 0.1 eV of the edge, that vertical distance falls to about 0.03 eV.", "Holes, whose edge lies at the zone-boundary point k = (0.5, 0.5, 0): 2.12 mₑ along a, 36.8 at 9° from c and 350 at 2° from the normal to the ac plane, with a harmonic mean of 5.99. Their density-of-states mass, with all bands and valleys, is 6.30 mₑ. At the edge's own wavevector, the next band lies 0.11 eV lower. Among the states within 0.1 eV of the edge, that vertical distance falls to about 0.06 eV.", "HSE06 puts the valence top at zone-boundary point k = (0.5, 0, 0), so the holes' masses may differ from these.", "The remaining notes are on the crystal's structure and ground state.", "Its volume ends 6% smaller than in the measured structure from which it began. The calculation leaves out thermal and zero-point expansion."], "on_the_method": {"known_error": "We have no test on crystals of molecules or on bands as narrow as its electrons' and holes', whose masses depend strongly on the functional, and whose real carriers often hop as small polarons."}}, "run_times": {"this_property": ["r²SCAN+rVV10 single point with band energies, 4 runs (74 atoms, 16 k-points): from 13 s (bands at 50 k-points) to 70 s (bands at 320 k-points) on 16 vCPUs (AMD EPYC), summing to 2.8 min.", "BoltzTraP2, band interpolation and Boltzmann transport (74 atoms, 6 bands, 221 irreducible k-points): 2 s on 4 vCPUs (AMD EPYC).", "Together these used 45 vCPU-minutes."]}}